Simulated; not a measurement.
{"step": "RuCp2* → Ru(cyclo[CCHCHCHCH])(Cp)* + H*", "covered_by": "CH3CH(CH2)CH3*, 5 in the cell, or 3.1 a nm²", "abbreviations": {"CH3CH(CH2)CH3": "isobutyl, C4H9", "Cp": "cyclopentadienyl, C5H5"}, "face": "RuAl(100)", "about": "Part of a network of reactions for the thermal atomic layer deposition of RuAl on itself. The slab was cut from the crystal at rev-vdW-DF2's lattice (a = 2.993 Å), and is 8.8 Å thick, with its lowest 57% of atoms held and Al outermost. In rev-vdW-DF2 it had the lowest surface energy of 8 endings of 5 low-index faces that aren't polar, each in its smallest cell, at chemical potentials midway between those of the film's equilibria with its two neighbouring solids. In rev-vdW-DF2's tests of this slab with Cl, CO and an adatom, a finer k-mesh than the energies' moved an energy of adsorption by up to 0.02 eV (0.9%), a wider cell (where the site was the same) by 0.02 eV (0.9%), and more held layers by 0.02 eV (1.2%), where the percentages are of those energies' mean size.", "method": "Plane-wave PAW DFT in our DFT code. rev-vdW-DF2 made the structures and vibrations, from starts that learned potentials proposed, and r²SCAN+rVV10, optB88-vdW and RPBE are single points on those structures. optB88-vdW is close kin to rev-vdW-DF2, so their agreement shows little. RPBE has no dispersion, so it binds large fragments too weakly, to the slab and to each other. A star marks what is adsorbed. Energies are electronic, with no zero-point energy unless they say so. PET-MAD ran with D3 dispersion. The slab is Al72Ru54, with its lowest 72 atoms held, in a cell of 1.61 nm² by 30 Å, with a dipole correction. Its k-mesh is 2×2 shifted for structures and 3×3 for energies, which are extrapolated from a Gaussian smearing of 0.2 eV. Each energy had a search for lower electronic states. rev-vdW-DF2's also tested for a magnet, and the other methods have spin only where it found one. In a bond or a structure the slab's atoms are marked (s) and the layer's (l), and z is from the slab's highest atom under the layer alone. Atoms count as bonded within 1.22 times the sum of their covalent radii plus 0.1 Å, and hollows of different stacking aren't told apart. Wavenumbers are with the slab held still, so by the reduced mass the stretch of a bond to one of its atoms is too low, by up to about half where that atom is much the lighter. The layer is held still too, so the stretch of a heavy atom's bond to one of its light atoms can be several times too low. The layer's copies are spectators, and whatever the equation names is added to them. Every structure has that same count, which stay whole on the slab but are arranged anew, and its energy is taken against the layer alone, as its own search arranged it, which needn't be the lowest way. What is added can squeeze the spectators into the rest of a small cell, which can cost more than on a wide face at this coverage. Only a metal atom that is added, bare or in a complex, may bond to spectators, and not if one of its ligands is their like. Any other bond to one counts as another species, and so as another step. Whether such a layer would form, or last at a process's temperature, isn't tested here. Each reactant and product is at its lowest found, in a cell of its own with the whole layer. But RuCp2* was sought by landing the free molecule, so a lower form may lie behind a barrier. A path may pass through such a form, and the values still count from the given one.", "the_layer_alone_in_rev-vdW-DF2": {"copies_by_their_bonds": {"C to 1 Al": 5}}, "search": "The learned potential PET-MAD began 18 scans and 40 guesses with the bonds half made, tried tops in 112 further arrangements of the spectators, and refined the lowest. DFT tried 3 of its lowest paths, and a lower one may exist. Moves between sites, of the spectators too, are taken to be faster than the step.", "known_errors": ["Against 15 barriers of small molecules on Ru, Rh, Ir and NiAl, derived from measurements (three are those of functionals that match molecular beams, one of them RPBE), the mean absolute error was 0.41 eV (46% of the mean size) in rev-vdW-DF2, 0.50 (55%) in r²SCAN+rVV10, 0.35 (39%) in optB88-vdW and 0.16 (18%) in RPBE. On average rev-vdW-DF2 put the 7 from the gas 0.56 eV (77%) too low, the 5 splittings on the surface 0.29 eV (31%) too low and the 3 recombinations 0.28 eV (22%) too high. In rev-vdW-DF2, 29 differences between them of over 0.2 eV (0.87 on average) were 58% off, and 86% had the right sign. So rev-vdW-DF2 missed our pass mark (0.2 eV and 25%, with differences under 50% off and 85% right in sign). RPBE met it. Trends between faces are barely tested. No measured case had a halogen, a precursor or a large ligand, or was on Mo or a silicide.", "In all 26 whole reactions that were checked against tabulated enthalpies (of metal halides, carbonyls and RuO₄), all four methods put the way from the gaseous precursor to the film too far uphill, by a mean 1.6 to 1.9 eV a molecule (47% to 57% of the mean size). Their spread doesn't show this error, and how it's shared among the steps is unknown.", "That check is of clean faces. Among spectators only two values were checked, water's binding among O on Ru and CO's barrier to burning among O on Rh (with 0.44 of a layer, against the measured 0.5), and the mean absolute error was 0.18 eV (20% of the mean size) in rev-vdW-DF2, 0.33 (37%) in r²SCAN+rVV10, 0.18 (21%) in optB88-vdW and 0.27 (30%) in RPBE. These are too few for a pass.", "A lower arrangement may exist. A fragment that is no step's reactant has seldom had such a start.", "Of 161 random states and tops on covered faces, a search twice as long from another seed found one lower by over 0.1 eV for 29 (18%), by 1.12 eV at most, and only a higher one for 25. It found one for 1 of the 2 that had none.", "In 14 random cases with no spin in the narrower cells, VASP's r²SCAN+rVV10 gave the saddles' heights over their two ends within 0.008 eV of this program's on average (1.0% of their mean size), and 0.04 eV at worst."], "outcome": "The top is a saddle that was converged on DFT's forces, with a negative curvature along its mode. DFT relaxations from its two sides gave the structures before and after it. Those could stop at 0.05 eV/Å, so either may be a shelf and no true minimum.", "top_above_the_reactants_eV": {"covered": {"rev-vdW-DF2": 1.32, "r²SCAN+rVV10": 1.35, "optB88-vdW": 1.27, "RPBE": 1.95, "range": "0.68 eV, 46% of their mean size (0.08 eV without RPBE)"}, "clean": {"rev-vdW-DF2": 0.97, "r²SCAN+rVV10": 1.03, "optB88-vdW": 0.99, "RPBE": 1.3}}, "top_above_the_free_molecule_eV": {"covered": {"rev-vdW-DF2": 0.69, "r²SCAN+rVV10": 0.64, "optB88-vdW": 0.4, "RPBE": 3.01, "range": "2.61 eV, 220% of their mean size (0.29 eV without RPBE)", "signs": "agree"}, "clean": {"rev-vdW-DF2": 0.43, "r²SCAN+rVV10": 0.44, "optB88-vdW": 0.36, "RPBE": 1.46}}, "rise_of_the_top_from_the_clean_face_eV": {"rev-vdW-DF2": 0.26, "r²SCAN+rVV10": 0.2, "optB88-vdW": 0.04, "RPBE": 1.55, "range": "1.51 eV, 295% of their mean size (0.22 eV without RPBE)", "signs": "agree"}, "rates": {"about": "By transition-state theory, at kT/h over the highest in free energy of the top and the two sides, with no tunnelling, diffusion or count of equivalent paths. Where two fragments meet, a constant is per site, and is to be multiplied by both coverages. The adsorbate's atoms vibrate harmonically on a rigid slab, with imaginary modes and those under 50 cm⁻¹ raised to that, which understates the entropy of what is loosely bound. They leave out the layer's own vibrations and the entropy of its arrangements. The products apart have no energy here, so no rise to them is counted.", "°C": [200, 300, 400], "forward": {"rev-vdW-DF2_zero_point_change_to_the_top_eV": -0.19, "rev-vdW-DF2_prefactor_over_the_top_at_300_°C_per_s": "6.4e+11", "log10_rate_constant_per_s": {"rev-vdW-DF2": [-0.3, 1.9, 3.4], "r²SCAN+rVV10": [-0.6, 1.6, 3.2], "optB88-vdW": [0.2, 2.3, 3.7], "RPBE": [-7.0, -3.7, -1.3], "range": [7.2, 6.0, 5.0], "range_without_RPBE": [0.8, 0.7, 0.5]}}, "from_the_gas": {"about": "Of an ideal gas that is trapped at every collision, and then either leaves or takes this step, on 15 sites a nm². It assumes a free way to where the path begins, which may be a ready hole in the layer, so the real chance may be orders of magnitude lower.", "collisions_per_site_and_s_at_10_Pa": [5300.0, 4800.0, 4500.0], "log10_chance_per_collision_if_the_way_in_is_free": {"rev-vdW-DF2": [-11.0, -9.8, -9.0], "r²SCAN+rVV10": [-10.5, -9.4, -8.6], "optB88-vdW": [-7.9, -7.3, -6.8], "RPBE": [-35.8, -30.3, -26.4], "range": [27.9, 23.0, 19.6], "range_without_RPBE": [3.1, 2.5, 2.2]}}}, "in_rev-vdW-DF2": {"apart": {"RuCp2*": "no bond to the slab"}, "along_the_path": {"before": {"eV_against_the_top_on_the_structures_mesh": -0.96, "parting_C18–H19_Å": 1.09, "bonded": "it lies clear of the slab"}, "top": {"eV_against_the_top_on_the_structures_mesh": 0.0, "parting_C18–H19_Å": 2.24, "bonded": "C to 1 Al"}, "after": {"eV_against_the_top_on_the_structures_mesh": -0.52, "parting_C18–H19_Å": 3.41, "bonded": "C to 1 Al; H to 1 Al"}}, "at_the_top": {"bonds_to_the_slab_Å": {"C18–Al(s)": [2.03]}, "own_bonds_Å": {"Ru1–C2": 2.21, "Ru1–C4": 2.18, "C2–C4": 1.43, "Ru1–C6": 2.19, "C4–C6": 1.44, "Ru1–C8": 2.23, "C6–C8": 1.43, "Ru1–C10": 2.24, "C2–C10": 1.44, "C8–C10": 1.43, "Ru1–C12": 2.17, "Ru1–C14": 2.17, "C12–C14": 1.44, "Ru1–C16": 2.21, "C14–C16": 1.43, "Ru1–C18": 2.3, "C16–C18": 1.44, "Ru1–H19": 1.78, "Ru1–C20": 2.21, "C12–C20": 1.43, "C18–C20": 1.44}, "bader_charge_e": -0.4, "bader_charges_e": {"Ru1": 0.71, "C2": -0.1, "C4": -0.09, "C6": -0.1, "C8": -0.1, "C10": -0.08, "C12": -0.11, "C14": -0.1, "C16": -0.12, "C18": -0.54, "C20": -0.11}, "work_function_eV": {"the_layer_alone": 3.88, "with_it": 3.14}, "wavenumbers_cm-1": "28 47 60 79 99 112 146 201 218 322 349 353 374 380 396 479 516 567 572 586 595 764 804 807 815 818 822 831 837 840 851 868 889 897 923 987 1002 1005 1011 1035 1046 1050 1106 1117 1156 1239 1280 1327 1345 1350 1361 1384 1392 1409 3090 3106 3116 3125 3127 3131 3142 3157 3184", "to_the_nearest_spectators_Å": ["H3–H(l) 2.06", "H9–H(l) 2.19", "H17–H(l) 2.21"], "structure_Å": "Ru1 0.00 0.00 3.52; C2 0.40 2.13 3.95; H3 -0.17 2.94 3.52; C4 0.11 1.44 5.16; H5 -0.74 1.63 5.81; C6 1.12 0.43 5.35; H7 1.16 -0.28 6.18; C8 2.04 0.50 4.26; H9 2.92 -0.11 4.12; C10 1.60 1.56 3.41; H11 2.09 1.87 2.49; C12 -1.79 -1.02 4.19; H13 -2.31 -0.72 5.10; C14 -0.72 -1.97 4.10; H15 -0.27 -2.53 4.92; C16 -0.32 -2.03 2.73; H17 0.48 -2.67 2.35; C18 -1.17 -1.18 1.93; H19 0.37 0.44 1.83; C20 -2.04 -0.52 2.87; H21 -2.81 0.21 2.61; Al(s) -1.30 -1.13 -0.09; H(l) -0.79 4.89 3.21; H(l) 3.92 0.62 2.31; H(l) 2.30 -3.83 1.91"}}, "notes": ["In RPBE the reactant lies above the free molecule at this structure, so barriers and rates from that state mean little there."], "doubts": ["Some of these results are doubtful; see the notes after them."], "notes_on_the_results": {"doubts": ["On a rigid slab the saddle has no imaginary mode, so its lowest one is left out of the rates."]}, "run_times": ["a search for a fragment's layers with the learned potential PET-MAD (269 atoms): 10,760 s on 16 vCPUs (AMD EPYC).", "anneals by molecular dynamics, and relaxations with a learned potential, and not DFT (191 atoms): 39 s on one shared H100.", "relaxations with a learned potential, and not DFT (191 atoms): 1 s on one shared H100.", "rev-vdW-DF2 relaxation of a slab in our DFT code, 4 runs (191 atoms): 204 to 556 s each on 16 vCPUs (AMD EPYC, Intel Xeon).", "rev-vdW-DF2 single point on a slab in our DFT code, with a search for lower electronic states, 3 runs (191 atoms): 59 to 381 s each on 16 vCPUs (AMD EPYC).", "a search for a fragment's poses with the learned potential PET-MAD (147 atoms): 1,067 s on 16 vCPUs (AMD EPYC).", "a search for a step's saddles with the learned potential PET-MAD, 2 runs (147 to 212 atoms): 2,346 to 4,154 s each on 16 vCPUs (AMD EPYC).", "a search for a fragment's poses among spectators with the learned potential PET-MAD (212 atoms): 1,138 s on 16 vCPUs (AMD EPYC).", "rev-vdW-DF2 search for a saddle and its ends in our DFT code, with the learned potential PET-MAD choosing the steps (212 atoms): 17,141 s on 16 vCPUs (Intel Xeon).", "r²SCAN+rVV10 single point on a slab in our DFT code, with a search for lower electronic states (191 atoms): 391 s on 16 vCPUs (AMD EPYC).", "optB88-vdW single point on a slab in our DFT code, with a search for lower electronic states (191 atoms): 111 s on 16 vCPUs (AMD EPYC).", "RPBE single point on a slab in our DFT code, with a search for lower electronic states (191 atoms): 91 s on 16 vCPUs (AMD EPYC).", "rev-vdW-DF2 single point on a slab in our DFT code, with a search for lower electronic states (212 atoms): 302 s on 32 vCPUs (AMD EPYC).", "r²SCAN+rVV10 single point on a slab in our DFT code, with a search for lower electronic states (212 atoms): 389 s on 32 vCPUs (Intel Xeon).", "optB88-vdW single point on a slab in our DFT code, with a search for lower electronic states (212 atoms): 65 s on 32 vCPUs (AMD EPYC).", "RPBE single point on a slab in our DFT code, with a search for lower electronic states (212 atoms): 51 s on 32 vCPUs (AMD EPYC).", "rev-vdW-DF2 force constants of an adsorbate by finite differences in our DFT code, 4 runs (212 atoms): 896 to 1,275 s each on 16 vCPUs (AMD EPYC)."]}